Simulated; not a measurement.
{"formula": "CsZnScTe2Se", "space_group": "Cmcm", "property": "effective masses", "method": {"name": "r²SCAN+rVV10 without spin–orbit coupling or phonons, as the bare bands' conductivity masses, averaged over each edge's carriers at 300 K", "program": "The DFT code and BoltzTraP2 26.3.1", "known_error": "In our tests against HSE06 with spin–orbit coupling, r²SCAN's mean masses were 8% off for the electrons of 12 semiconductors and 13% off for the holes of nine, which were mostly too light."}, "notes": ["A carrier's mass is the harmonic mean over directions.", "The distance to the next band is the least at one k-point, among the states within 0.1 eV of the edge.", "Spin–orbit coupling on its heavy atoms can change the masses markedly.", "The remaining notes are on the crystal's structure and ground state.", "The gap in r²SCAN+rVV10 is typically 20 to 30% too narrow, by our tests.", "With spin–orbit coupling a gap in r²SCAN+rVV10 is usually too narrow, so it needn't be nearer the real one than the gap without."], "values": {"electron_mass_mₑ": 0.73, "electron_masses_by_direction_mₑ": {"along a": 0.29, "along c": 2.2, "along b": 6.0}, "electron_density_of_states_mass_mₑ": 1.2, "effective_density_of_conduction_states_at_300_K_per_cm3": 3.5e+19, "conduction_bottom_at": "Γ", "distance_to_the_next_conduction_band_eV": 0.07, "hole_mass_mₑ": 0.43, "hole_masses_by_direction_mₑ": {"along a": 0.16, "along c": 1.8, "along b": 3.9}, "hole_density_of_states_mass_mₑ": 0.92, "effective_density_of_valence_states_at_300_K_per_cm3": 2.2e+19, "valence_top_at": "Γ", "distance_to_the_next_valence_band_eV": 0.1}, "structure": {"cell": {"a": 4.155, "b": 16.461, "c": 10.866}, "sites": [["Cs", "4c", 0, 0.2646, 0.25], ["Zn", "4c", 0, 0.5379, 0.25], ["Sc", "4a", 0, 0, 0], ["Te", "8f", 0, 0.3785, 0.5465], ["Se", "4c", 0, 0.952, 0.25]], "relaxed_in": "r²SCAN+rVV10", "starting_structure": "a calculated one from the Open Quantum Materials Database"}, "ground_state": {"method": "r²SCAN+rVV10", "program": "dft", "energy_above_hull_meV_per_atom": 16, "magnetic_order": "none"}, "run_times": {"this_property": ["r²SCAN+rVV10 single point with band energies, 6 runs (12 atoms, 48 k-points): from 10 s (bands at 34 k-points) to 28 s (bands at 320 k-points) on 16 vCPUs (Intel Xeon), summing to 2.2 min.", "BoltzTraP2, band interpolation and Boltzmann transport (12 atoms, 6 bands, 654 irreducible k-points): 11 s on 4 vCPUs (Intel Xeon).", "Together these used 36 vCPU-minutes."]}}